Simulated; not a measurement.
{"formula": "Mn3CoAs4", "space_group": "P2/m", "property": "relaxed structure and formation energy", "method": {"name": "r²SCAN", "program": "dft", "known_error": "On magnetic metals in our tests, it missed measured formation enthalpies by 0.08 eV per atom and volumes by 2% on average. Its competing phases and elements may have used any of our builds. Put on one zero, their energies agreed within 0.13 meV per atom in nine of ten, but about one magnetic run in fifty ended in another state."}, "notes": ["A learned potential took the relaxation's first steps, and DFT finished it. No distortion of lower symmetry was looked for, except any that an order of spins or orbitals brings, so the crystal may be unstable against one.", "The hull is built from a list of measured and predicted phases of these elements, in the same method. Most of those were relaxed by a learned potential and then loosely by DFT, which in a few left the potential's cell as it was.", "In our tests the cohesive energies of 22 transition metals missed by 0.4 eV per atom on average, and a compound carries its elements' errors in proportion.", "The states at the Fermi level are averaged over about 0.1 eV.", "A label such as Mn1 counts that element's sites, in the structure's order.", "r²SCAN puts the magnetic metals Cr, Fe and Co too low in energy beside many of their compounds, so one that has been made can seem unstable, most of all where that element is among its competing phases. In our tests, the formation energies of CoSb, Co₂P, Zr₂Co, HfCo₂, FeGe, FeSi and Cr₃Si lay about 0.1 to 0.2 eV per atom above measured ones, but those of Pt's alloys with Cr or Fe (CrPt₃, FePt, FePt₃ and Fe₃Pt) lay about as far below.", "r²SCAN can give a metal moments that are too large, or that the real one lacks, and can choose the wrong order.", "r²SCAN's large moments on Mn made several metals' volumes over 5% too large in our tests."], "structure": {"cell": {"a": 5.51, "b": 3.734, "c": 6.432, "beta": 90}, "sites": [["Mn", "1a", 0, 0, 0], ["Mn", "1d", 0.5, 0, 0], ["Mn", "1f", 0, 0.5, 0.5], ["Co", "1h", 0.5, 0.5, 0.5], ["As", "2m", 0.2722, 0, 0.3418], ["As", "2n", 0.2598, 0.5, 0.828]], "relaxed_in": "r²SCAN", "before_relaxation": {"source": "a calculated one from the Open Quantum Materials Database", "space_group": "Pm", "cell": {"a": 5.385, "b": 3.438, "c": 6.016, "beta": 90.12}, "sites": [["Mn", "1a", 0, 0, 0], ["Mn", "1a", 0.4992, 0, 0.0969], ["Mn", "1b", 0.5063, 0.5, 0.4866], ["Co", "1b", 0.0037, 0.5, 0.6], ["As", "1a", 0.297, 0, 0.7062], ["As", "1a", 0.8056, 0, 0.3825], ["As", "1b", 0.199, 0.5, 0.2178], ["As", "1b", 0.6934, 0.5, 0.8698]]}}, "values": {"formation_energy_eV_per_atom": -0.36, "energy_above_hull_meV_per_atom": 33, "cohesive_energy_eV_per_atom": 3.6, "band_gap_eV": 0.0, "states_at_fermi_level_per_eV_per_atom": 0.34, "unenhanced_sommerfeld_coefficient_mJ_per_K2_per_mol_of_atoms": 0.8, "density_g_per_cm3": 6.57, "volume_Å3_per_atom": 16.54, "magnetic_order": "ferromagnetic", "kind_of_order_is_decided_in_this_method": true, "net_moment_μB_per_formula_unit": 11.82, "dimensions_of_bonding": 3, "is_polar": false, "nearest_neighbours_Å": {"Co–As": 2.47, "Mn–As": 2.53}, "neighbours": {"Mn1": "6 As (4 at 2.60 and 2 at 2.66 Å) and 2 Mn at 2.76 Å [MnAs₆ octahedron]", "Mn2": "6 As (2 at 2.53 and 4 at 2.54 Å) and 2 Mn at 2.76 Å [MnAs₆ octahedron, angles 83 to 97°]", "Mn3": "6 As (2 at 2.55 and 4 at 2.60 Å) and 2 Co at 2.76 Å [MnAs₆ octahedron]", "Co": "6 As (4 at 2.47 and 2 at 2.49 Å) and 2 Mn at 2.76 Å [CoAs₆ octahedron, angles 82 to 98°]", "As1": "2 Co at 2.47 Å and 4 Mn (1 at 2.53, 2 at 2.60 and 1 at 2.66 Å)", "As2": "1 Co at 2.49 Å and 5 Mn (2 at 2.54, 1 at 2.55 and 2 at 2.60 Å)"}, "shortest_distances_of_other_pairs_Å": {"Co–Co": 3.73}, "lowest_mixture_of_other_formulas": [{"formula": "MnAs", "space_group": "P6_3/mmc", "share_of_atoms": 0.625, "formation_energy_eV_per_atom": -0.446, "structure_is_from": "the Materials Project"}, {"formula": "CoAs2", "space_group": "P2_1/c", "share_of_atoms": 0.188, "formation_energy_eV_per_atom": -0.277, "structure_is_from": "the Materials Project"}, {"formula": "MnCoAs", "space_group": "P4/nmm", "share_of_atoms": 0.188, "formation_energy_eV_per_atom": -0.332, "structure_is_by_analogy": true}], "energy_above_that_mixture_meV_per_atom": 33}, "notes_on_the_results": {"notes": ["The crystal's relaxation began in space group Pm with 8 atoms in the primitive cell, and ended within 0.03 Å of the higher symmetry of space group P2/m.", "Through its 6 As, Mn1 shares faces with 2 Mn, edges with 6 Mn, and corners with 4 Mn (Mn–As–Mn 129°) and 8 Co. Through its 6 As, Mn2 shares faces with 2 Mn, edges with 2 Mn and 4 Co, and corners with 12 Mn (Mn–As–Mn 129 to 131°). Through its 6 As, Mn3 shares faces with 2 Co, edges with 6 Mn, and corners with 8 Mn (Mn–As–Mn 129 to 131°) and 4 Co. Through its 6 As, Co shares faces with 2 Mn, edges with 4 Mn and 2 Co, and corners with 12 Mn.", "The formation energy is relative to antiferromagnetic δ-Mn (lower in r²SCAN than its usual form), ferromagnetic fcc Co (lower in r²SCAN than its usual form) and black As (not its usual form).", "No other structure of this formula was found to lie lower."]}, "run_times": {"relaxation_and_ground_state": ["The learned potential PET-OMat, first guess at the structure, which DFT may not use (8 atoms): 10 s on 4 vCPUs (AMD EPYC).", "r²SCAN single point (8 atoms, 90 k-points, spin-polarised): 17 s on 4 vCPUs (AMD EPYC).", "r²SCAN single point, 42 runs (spin-polarised): from 11 s (8 atoms, 324 k-points, light settings) to 5.4 min (16 atoms, 168 k-points, light settings) on 16 vCPUs (AMD EPYC), summing to 22 min.", "r²SCAN relaxation, 9 runs (spin-polarised): from 22 s (8 atoms, 280 k-points, 4 steps) to 2.0 min (16 atoms, 160 k-points, 9 steps) on 16 vCPUs (AMD EPYC), summing to 8.9 min.", "r²SCAN single point with band energies (8 atoms, 640 k-points, bands at 427 k-points, spin-polarised): 47 s on 16 vCPUs (AMD EPYC).", "Together these used 8.5 vCPU-hours."]}}